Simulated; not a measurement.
{"formula": "Pb7Bi4Se13", "space_group": "C2/m", "property": "the gap in a hybrid made for molecules, with unscreened exchange at long range", "method": {"name": "a long-range corrected hybrid, starting from the crystal as relaxed in r²SCAN+rVV10", "program": "dft", "settings": {"hybrid": "CAM-B3LYP"}, "run_in": "CAM-B3LYP", "as_run": ["The DFT code calculated the crystal as relaxed in r²SCAN+rVV10, with no atom moved, in CAM-B3LYP, which has 19% exact exchange at short range and 65% at long range, with parameters fitted to molecules."], "in_general": "CAM-B3LYP (Yanai et al., 2004) and LC-ωPBE (Vydrov and Scuseria, 2006) lack a crystal's screening. Spin–orbit coupling and zero-point motion are left out. Allowing for those, in our tests CAM-B3LYP's gaps were 1 to 3 eV too wide in semiconductors and main-group oxides, and LC-ωPBE's 4 to 5, reaching 5 and 7 with partly filled d shells. CAM-B3LYP was within about 1 eV in alkali halides and alkaline-earth fluorides. The DFT code gives the levels and the moments. Our own scripts find the band edges, taking levels between the k-mesh's points from a like hybrid of shorter range.", "caveats": ["Spin–orbit coupling, which is left out, may narrow this gap. In our tests on 266 insulators with bismuth, pooled over methods from PBE and r²SCAN to hybrids and G₀W₀, it took 0.45 eV off the gap in the median, and up to 1.7.", "The real crystal has Pb and Bi partly mixed. This is an ordered model of it."]}, "notes": ["The DFT code calculated the crystal as relaxed in r²SCAN+rVV10, with no atom moved, in CAM-B3LYP, which has 19% exact exchange at short range and 65% at long range, with parameters fitted to molecules."], "structure": {"cell": {"a": 14.072, "b": 4.229, "c": 23.654, "beta": 96.79}, "sites": [["Pb", "2a", 0, 0, 0], ["Pb", "4i", 0.1472, 0, 0.5414], ["Pb", "4i", 0.2611, 0, 0.2844], ["Pb", "4i", 0.4799, 0, 0.163], ["Bi", "4i", 0.2571, 0, 0.9138], ["Bi", "4i", 0.4407, 0, 0.6234], ["Se", "2d", 0, 0.5, 0.5], ["Se", "4i", 0.0784, 0, 0.6518], ["Se", "4i", 0.1207, 0, 0.1178], ["Se", "4i", 0.1514, 0, 0.8071], ["Se", "4i", 0.2082, 0, 0.408], ["Se", "4i", 0.3672, 0, 0.0402], ["Se", "4i", 0.3834, 0, 0.7314]], "relaxed_in": "r²SCAN+rVV10", "starting_structure": "a calculated one from the Materials Project"}, "values": {"band_gap_by_CAM-B3LYP_in_eV": 3.17}, "notes_on_the_results": {"notes": ["Band gap (CAM-B3LYP): 3.17 eV, direct, at the zone-boundary point k = (1, 0, −0.5). Spin–orbit coupling, which is left out, may narrow this gap. In our tests on 266 insulators with bismuth, pooled over methods from PBE and r²SCAN to hybrids and G₀W₀, it took 0.45 eV off the gap in the median, and up to 1.7. r²SCAN+rVV10's own gap is 0.77 eV, and direct. Here k is in the reciprocal axes of the conventional cell."]}, "run_times": {"this_calculation": ["CAM-B3LYP single point (24 atoms, 20 k-points): 6.6 min on 32 vCPUs (Intel Xeon).", "The DFT code, double-range-separated hybrid single point with band energies (24 atoms, 20 k-points, bands at 7 k-points): 7.8 min on 32 vCPUs (AMD EPYC).", "Together these used 7.7 vCPU-hours."]}}